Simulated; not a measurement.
{"formula": "CrSbO2F6", "space_group": "P-1", "property": "altermagnetism and spin splitting", "method": {"name": "r²SCAN+U+rVV10 (U = 1 eV on Cr)", "program": "dft", "known_error": "Its classing of a given order agreed with a second analysis for all 137 antiferromagnets in our tests, so it is as sure as the calculated order and structure."}, "notes": ["The values leave out spin–orbit coupling.", "The remaining notes are on the crystal's structure and ground state.", "In our tests on five chlorides and bromides, the gap in r²SCAN with a U was up to 1.5 eV too narrow. We have tested no fluoride, whose gap may be several eV too narrow.", "r²SCAN+U+rVV10 can choose the wrong magnetic order, or give one to a crystal that really has none."], "structure": {"cell": {"a": 5.655, "b": 6.655, "c": 7.168, "alpha": 87.35, "beta": 68.89, "gamma": 89.78}, "sites": [["Cr", "2i", 0.1749, 0.2182, 0.2169], ["Sb", "2i", 0.3908, 0.7561, 0.2576], ["O", "2i", 0.1538, 0.9646, 0.2217], ["O", "2i", 0.4576, 0.2745, 0.0381], ["F", "2i", 0.0178, 0.7084, 0.908], ["F", "2i", 0.1441, 0.559, 0.2579], ["F", "2i", 0.2218, 0.7774, 0.5394], ["F", "2i", 0.231, 0.2424, 0.4334], ["F", "2i", 0.3716, 0.0434, 0.755], ["F", "2i", 0.3998, 0.4466, 0.7076]], "relaxed_in": "r²SCAN+U+rVV10 (U = 1 eV on Cr)", "starting_structure": "a calculated one from the Open Quantum Materials Database"}, "values": {"is_altermagnet": false, "largest_spin_moment_within_a_sphere_μB": 0.8}, "ground_state": {"method": "r²SCAN+U+rVV10", "program": "dft", "energy_above_hull_meV_per_atom": 134, "magnetic_order": "antiferromagnetic"}, "notes_on_the_results": {"notes": ["In the calculated order, spins are opposed in all of the Cr–Cr pairs at 4.69 Å and in all at 4.91 Å. The real crystal's pattern can be another.", "It isn't an altermagnet, since a translation takes one spin's atoms to the other's, which makes the two spins' bands the same at every k-point. None of the orders that were searched is one."]}}